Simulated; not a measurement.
{"formula": "Ca2Rh3PtSb4", "space_group": "P-4m2", "property": "relaxed structure and formation energy", "method": {"name": "r²SCAN", "program": "our DFT code", "known_error": "On compounds other than oxides and halides in our tests, it missed measured formation enthalpies by 0.06 eV per atom and volumes by 1.6% on average. Its competing phases and elements may have used any of our builds. Put on one zero, their energies agreed within 0.13 meV per atom in nine of ten, but about one magnetic run in fifty ended in another state."}, "notes": ["A learned potential took the relaxation's first steps, and DFT finished it. No distortion of lower symmetry was looked for, except any that an order of spins or orbitals brings, so the crystal may be unstable against one.", "The values with spin–orbit coupling rest on a further run, with no atom moved. All the others leave it out. In our tests on six compounds, our DFT code and VASP differed by 0.01 eV per atom on average in the coupling's effect on the formation energy.", "The hull is built from a list of measured and predicted phases of these elements, in the same method. Most of those were relaxed by a learned potential and then loosely by DFT, which in a few left the potential's cell as it was.", "In our tests the cohesive energies of 22 transition metals missed by 0.4 eV per atom on average, and a compound carries its elements' errors in proportion.", "The states at the Fermi level are averaged over about 0.1 eV.", "A label such as Rh1 counts that element's sites, in the structure's order.", "The formation energy is relative to fcc Ca, fcc Rh, fcc Pt and rhombohedral Sb.", "Our list of phases has no other structure of this formula, so none was compared."], "structure": {"cell": {"a": 4.559, "c": 10.405}, "sites": [["Ca", "2g", 0, 0.5, 0.2455], ["Rh", "1a", 0, 0, 0], ["Rh", "2g", 0, 0.5, 0.6224], ["Pt", "1b", 0.5, 0.5, 0], ["Sb", "1c", 0.5, 0.5, 0.5], ["Sb", "1d", 0, 0, 0.5], ["Sb", "2g", 0, 0.5, 0.8691]], "relaxed_in": "r²SCAN", "before_relaxation": {"source": "a calculated one from the Alexandria database", "space_group": "P-4m2", "cell": {"a": 4.563, "c": 10.603}, "sites": [["Ca", "2g", 0, 0.5, 0.2447], ["Rh", "1a", 0, 0, 0], ["Rh", "2g", 0, 0.5, 0.6258], ["Pt", "1b", 0.5, 0.5, 0], ["Sb", "1c", 0.5, 0.5, 0.5], ["Sb", "1d", 0, 0, 0.5], ["Sb", "2g", 0, 0.5, 0.8691]]}}, "values": {"formation_energy_eV_per_atom": -0.734, "energy_above_hull_meV_per_atom": 87, "cohesive_energy_eV_per_atom": 4.37, "band_gap_eV": 0.0, "states_at_fermi_level_per_eV_per_atom": 0.51, "unenhanced_sommerfeld_coefficient_mJ_per_K2_per_mol_of_atoms": 1.19, "density_g_per_cm3": 8.23, "volume_Å3_per_atom": 21.62, "magnetic_order": "none", "formation_energy_with_spin_orbit_eV_per_atom": -0.722, "band_gap_with_spin_orbit_eV": 0.0, "states_at_fermi_level_with_spin_orbit_per_eV_per_atom": 0.51, "dimensions_of_bonding": 3, "is_polar": false, "nearest_neighbours_Å": {"Rh–Sb": 2.57, "Pt–Sb": 2.66, "Ca–Rh": 3.42}, "neighbours": {"Ca": "6 Rh (2 at 3.42 and 4 at 3.50 Å), 2 Pt at 3.42 Å and 8 Sb (4 at 3.44 and 4 at 3.49 Å) [1 more Sb at 3.92 Å]", "Rh1": "4 Sb at 2.66 Å, 4 Pt at 3.22 Å and 4 Ca at 3.42 Å", "Rh2": "5 Sb (1 at 2.57 and 4 at 2.61 Å) and 4 Ca at 3.50 Å", "Pt": "4 Sb at 2.66 Å, 4 Rh at 3.22 Å and 4 Ca at 3.42 Å", "Sb1 and Sb2": "4 Rh at 2.61 Å, 4 Sb at 3.22 Å and 4 Ca at 3.49 Å", "Sb3": "3 Rh (1 at 2.57 and 2 at 2.66 Å), 2 Pt at 2.66 Å and 4 Ca at 3.44 Å [1 more Ca at 3.92 Å]"}, "lowest_mixture_of_other_formulas": [{"formula": "Ca4Rh7Sb6", "space_group": "Im-3m", "share_of_atoms": 0.425, "formation_energy_eV_per_atom": -0.829, "structure_is_from": "Alexandria"}, {"formula": "CaPtSb", "space_group": "Pnma", "share_of_atoms": 0.3, "formation_energy_eV_per_atom": -1.086, "structure_is_from": "the Materials Project"}, {"formula": "RhSb", "space_group": "Pnma", "share_of_atoms": 0.2, "formation_energy_eV_per_atom": -0.524, "structure_is_from": "the Materials Project"}, {"formula": "RhSb2", "space_group": "P2_1/c", "share_of_atoms": 0.075, "formation_energy_eV_per_atom": -0.505, "structure_is_from": "the Materials Project"}], "energy_above_that_mixture_meV_per_atom": 87}, "notes_on_the_results": {"notes": ["No lower state came from starting with parallel or opposed spins."]}, "run_times": {"relaxation_and_ground_state": ["The learned potential PET-MAD, first guess at the structure, which DFT may not use (10 atoms): 12 s on 4 vCPUs (Intel Xeon).", "Our DFT code, r²SCAN single point, 8 runs: from 10 s (10 atoms, 144 k-points, light settings) to 46 s (20 atoms, 72 k-points, spin-polarised, light settings) on 4 vCPUs (AMD EPYC), summing to 3.2 min.", "Our DFT code, r²SCAN single point (20 atoms, 72 k-points, spin-polarised, light settings): 24 s on 16 vCPUs (AMD EPYC).", "Our DFT code, r²SCAN relaxation, 2 runs (10 atoms, 5 steps): 11 s (192 k-points) and 16 s (432 k-points) on 16 vCPUs (AMD EPYC).", "Our DFT code, r²SCAN single point with band energies (10 atoms, 196 k-points, bands at 121 k-points): 18 s on 16 vCPUs (Intel Xeon).", "Our DFT code, r²SCAN single point with density of states (10 atoms, 147 k-points, 1,176-point k-mesh for the density of states): 17 s on 16 vCPUs (AMD EPYC).", "Our DFT code, r²SCAN+SOC single point with density of states (10 atoms, 147 k-points, 1,176-point k-mesh for the density of states): 63 s on 16 vCPUs (Intel Xeon).", "Together these used 53 vCPU-minutes."]}}